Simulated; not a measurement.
{"material": "amorphous La₄₅Si₃₄Al₂₁ oxide", "family": "amorphous high-κ oxides", "design": {"base": "La", "second": "Si", "second_percent": 34, "third": "Al", "third_percent": 21, "fourth": null, "fourth_percent": 0, "nitrogen": 0}, "nominal_atomic_percent": {"Al": 7.87, "La": 16.85, "O": 62.55, "Si": 12.73}, "method": "One cell of this glass, which learned potentials quenched from the melt and DFT then relaxed. One cell's values scatter about the glass's. Springs kept the hot anions from pairing. So fast a quench leaves more disorder than a real glass has, and the composition may really crystallise or unmix. VASP then calculated the cells in r²SCAN+rVV10 at one k-point, without spin. A cell counts as relaxed if no force is over 0.15 eV/Å. A learned potential proposes how the ions follow a strain or a field, and directions in which it slides are pinned. That can leave one cell's modulus a fifth too high. The moduli are Voigt's averages, an upper bound. Neighbours are counted within 1.32 times the cation's usual distance to its three nearest anions, and their means are over the cations. The mean bond length averages each kind of bond's median. The formation energy is from the elements' crystals and molecules, whose runs had their own cutoff and k-meshes, with no correction. The electrons' responses are plain r²SCAN's. The spectrum is of independent electrons on a finer mesh, with the empty bands raised by HSE06's shift. Tauc's line is fitted where α is 30,000 to 200,000 per cm, and no gap is given where it ends well below the cells' lowest transitions. The index is at 633 nm, from ε∞ in a finite field, with that spectrum's dispersion.", "check_against_measurements": {"summary": "Against measurements on dense films and bulk glasses of oxides and oxynitrides, this method's mean error, and its root-mean-square error in a change, were: density 1% low and 5% (45 cases); Young's modulus 18% low and 21% (29 cases); index 1% high and 3% (34 cases); dielectric constant κ 3% low and 37% (76 cases); Tauc gap 13% low and 23% (31 cases, and 1 with no value). Over amorphous materials of all sorts, they were 1% high and 2% for 50 bond lengths, and 1% high and 13% for 53 coordination numbers. No formation energy or thermal conductivity was compared.", "properties": {"density": {"bar": "met", "least_change_taken_as_resolved": "12%"}, "Young's modulus": {"bar": "missed, with an error in a change of 21% (23% among films), against a bar of 11% and 64% for predicting no change", "least_change_taken_as_resolved": "26%"}, "refractive index": {"bar": "missed, with an error in a change of 4.1% among films, against a bar of 3.5% and 19% for predicting no change", "least_change_taken_as_resolved": "7%"}, "dielectric constant κ": {"bar": "missed, with an error in a change of 37% (45% among films), against a bar of 15% and 90% for predicting no change", "least_change_taken_as_resolved": "57%"}, "Tauc gap": {"bar": "missed, with an error in a change of 23%, against a bar of 9% and 39% for predicting no change", "least_change_taken_as_resolved": "26%"}, "mean bond length": {"bar": "missed, with an error in a change of 2.7% among films, against a bar of 2% and 22% for predicting no change", "least_change_taken_as_resolved": "4%"}, "mean coordination number": {"bar": "missed, with an error in a change of 13% (15% among films), against a bar of 10% and 69% for predicting no change", "least_change_taken_as_resolved": "17%"}}}, "atoms_in_the_cell": {"Al": 8, "La": 18, "O": 65, "Si": 13}, "density_g_per_cm3": 4.587, "youngs_modulus_gpa": 83.299, "mean_coordination": 5.641, "mean_bond_length_angstrom": 2.196, "formation_energy_ev_per_atom": -3.428, "bulk_modulus_gpa": 74.19, "shear_modulus_gpa": 31.724, "failures": [], "structure_from_the_learned_potential": {"cubic_cell_side_angstrom": 11.427, "positions_angstrom": {"Al": [[5.739, 4.243, 6.304], [4.761, 6.817, 9.924], [0.141, 7.359, 11.269], [9.229, 10.064, 7.896], [3.6, 4.58, 4.251], [2.407, 2.989, 11.268], [1.577, 7.618, 6.17], [4.629, 4.122, 9.475]], "La": [[6.2, 10.682, 6.112], [6.687, 1.783, 3.579], [7.635, 3.11, 8.413], [2.809, 1.169, 4.261], [3.818, 1.304, 7.968], [8.711, 9.558, 11.38], [11.369, 1.749, 7.093], [9.752, 9.864, 4.424], [1.127, 9.227, 9.164], [1.255, 5.081, 9.214], [3.029, 6.262, 0.984], [4.597, 7.459, 4.102], [7.472, 6.825, 8.298], [7.817, 6.702, 1.998], [8.909, 4.468, 5.283], [0.434, 11.097, 1.268], [4.699, 10.081, 0.611], [11.076, 4.168, 2.121]], "O": [[7.806, 9.997, 8.904], [4.805, 3.575, 3.404], [5.026, 3.542, 7.79], [9.431, 6.574, 6.658], [9.305, 2.905, 6.903], [2.366, 3.545, 4.881], [4.018, 0.441, 10.283], [9.989, 8.542, 8.305], [7.101, 8.165, 3.842], [2.459, 8.495, 4.833], [7.136, 5.133, 6.925], [1.714, 0.203, 9.007], [10.724, 6.13, 10.363], [11.348, 8.482, 6.027], [5.308, 1.155, 1.392], [3.0, 5.787, 3.196], [9.627, 8.408, 2.041], [1.275, 4.251, 0.276], [10.321, 11.277, 8.522], [4.635, 7.77, 11.366], [5.436, 5.951, 2.057], [3.521, 5.546, 9.91], [10.029, 6.234, 3.337], [8.632, 4.98, 9.434], [8.599, 10.193, 6.32], [6.313, 0.699, 8.18], [4.295, 10.333, 7.637], [0.539, 6.955, 7.801], [0.304, 1.845, 2.707], [9.214, 4.998, 0.766], [0.929, 3.932, 7.11], [1.824, 10.624, 3.246], [2.842, 8.4, 2.212], [2.727, 8.208, 7.437], [8.311, 1.058, 9.669], [2.93, 3.122, 9.565], [11.043, 9.001, 11.12], [10.65, 0.678, 4.969], [7.027, 9.269, 1.511], [2.198, 10.248, 11.173], [4.957, 0.795, 4.997], [11.279, 4.136, 4.663], [1.778, 1.345, 0.069], [9.957, 11.391, 2.647], [5.608, 2.854, 10.408], [6.383, 3.465, 1.41], [8.349, 7.139, 10.93], [1.645, 5.979, 5.59], [3.825, 3.325, 0.792], [6.556, 10.876, 10.816], [10.683, 2.285, 9.429], [6.723, 2.971, 5.551], [9.247, 2.494, 3.425], [10.172, 0.157, 11.167], [5.936, 5.542, 9.547], [2.157, 1.106, 6.31], [7.255, 4.791, 3.421], [0.32, 6.709, 1.469], [5.089, 9.733, 3.143], [0.344, 8.528, 3.316], [5.085, 7.945, 8.63], [7.43, 10.798, 3.814], [5.195, 8.476, 6.143], [4.681, 5.321, 5.414], [1.659, 7.318, 10.458]], "Si": [[5.26, 2.552, 0.559], [6.689, 9.547, 3.079], [10.804, 7.428, 2.587], [1.943, 9.015, 3.389], [9.194, 5.715, 10.739], [10.377, 1.329, 3.497], [1.143, 4.45, 5.582], [4.271, 8.736, 7.46], [5.894, 4.496, 2.583], [10.593, 7.529, 7.153], [2.45, 0.266, 10.444], [7.06, 11.398, 9.406], [9.972, 0.921, 9.778]]}}, "structure_relaxed_by_dft": {"cubic_cell_side_angstrom": 11.427, "positions_angstrom": {"Al": [[5.737, 4.241, 6.298], [4.757, 6.818, 9.923], [0.144, 7.363, 11.261], [9.221, 10.054, 7.898], [3.603, 4.575, 4.245], [2.405, 2.987, 11.275], [1.579, 7.613, 6.175], [4.628, 4.122, 9.471]], "La": [[6.189, 10.688, 6.096], [6.694, 1.792, 3.563], [7.634, 3.106, 8.41], [2.79, 1.159, 4.286], [3.817, 1.302, 7.981], [8.717, 9.56, 11.378], [11.348, 1.76, 7.086], [9.743, 9.854, 4.423], [1.107, 9.232, 9.151], [1.248, 5.08, 9.213], [3.027, 6.267, 0.982], [4.594, 7.455, 4.103], [7.465, 6.83, 8.293], [7.82, 6.717, 1.996], [8.903, 4.467, 5.272], [0.433, 11.085, 1.267], [4.699, 10.067, 0.623], [11.071, 4.17, 2.111]], "O": [[7.807, 9.988, 8.914], [4.815, 3.585, 3.398], [5.022, 3.541, 7.785], [9.415, 6.574, 6.642], [9.303, 2.912, 6.899], [2.372, 3.542, 4.883], [4.024, 0.435, 10.29], [9.981, 8.532, 8.3], [7.122, 8.17, 3.864], [2.463, 8.506, 4.847], [7.135, 5.128, 6.921], [1.704, 0.183, 9.025], [10.728, 6.132, 10.359], [11.344, 8.489, 6.023], [5.324, 1.162, 1.399], [2.992, 5.767, 3.181], [9.632, 8.413, 2.043], [1.274, 4.253, 0.294], [10.318, 11.264, 8.525], [4.628, 7.773, 11.367], [5.441, 5.97, 2.067], [3.518, 5.541, 9.915], [10.034, 6.236, 3.339], [8.623, 4.981, 9.434], [8.586, 10.187, 6.322], [6.308, 0.689, 8.173], [4.294, 10.341, 7.636], [0.536, 6.939, 7.777], [0.293, 1.85, 2.692], [9.214, 5.006, 0.771], [0.942, 3.935, 7.116], [1.837, 10.624, 3.229], [2.858, 8.384, 2.228], [2.723, 8.21, 7.444], [8.306, 1.057, 9.664], [2.927, 3.119, 9.568], [11.042, 9.01, 11.125], [10.665, 0.68, 4.969], [7.039, 9.257, 1.519], [2.207, 10.233, 11.19], [4.946, 0.804, 5.0], [11.282, 4.128, 4.67], [1.789, 1.339, 0.084], [9.958, 11.375, 2.649], [5.616, 2.856, 10.4], [6.392, 3.48, 1.402], [8.354, 7.151, 10.93], [1.663, 5.981, 5.576], [3.831, 3.333, 0.785], [6.548, 10.875, 10.825], [10.68, 2.289, 9.419], [6.722, 2.974, 5.538], [9.228, 2.481, 3.432], [10.175, 0.172, 11.173], [5.927, 5.54, 9.53], [2.145, 1.118, 6.334], [7.268, 4.805, 3.414], [0.327, 6.717, 1.462], [5.09, 9.721, 3.151], [0.349, 8.532, 3.32], [5.087, 7.949, 8.635], [7.426, 10.814, 3.812], [5.198, 8.471, 6.148], [4.684, 5.323, 5.405], [1.657, 7.33, 10.436]], "Si": [[5.269, 2.555, 0.556], [6.694, 9.546, 3.086], [10.813, 7.428, 2.587], [1.952, 9.014, 3.395], [9.194, 5.719, 10.737], [10.372, 1.323, 3.492], [1.153, 4.452, 5.582], [4.27, 8.741, 7.468], [5.903, 4.506, 2.58], [10.585, 7.523, 7.142], [2.454, 0.253, 10.459], [7.052, 11.392, 9.41], [9.971, 0.921, 9.775]]}}, "run_times": ["melt and quench on the learned potential PET-MAD-S 1.6 (with VASP's single points, to correct its pressure), 6 runs (99 to 104 atoms): 4,815 to 7,504 s each on 4 vCPUs (AMD EPYC, Intel Xeon).", "r²SCAN+rVV10 relaxation in VASP, 6 runs (99 to 104 atoms): 490 to 2,564 s each on 16 vCPUs (AMD EPYC).", "r²SCAN response to a field in VASP, 4 runs (99 to 104 atoms): 2,390 to 3,701 s each on 16 vCPUs (AMD EPYC).", "r²SCAN response to a field in VASP (again, by damped steps, as the Born charges had missed their sum rule) (99 atoms): 3,127 s on 16 vCPUs (AMD EPYC).", "r²SCAN+rVV10 force constants in VASP, 4 runs (99 to 104 atoms): 905 to 1,686 s each on 16 vCPUs (AMD EPYC).", "r²SCAN+rVV10 elastic constants in VASP, 6 runs (99 to 104 atoms): 1,369 to 3,538 s each on 16 vCPUs (AMD EPYC, Intel Xeon).", "HSE06 levels in VASP, 4 runs (99 to 104 atoms): 354 to 445 s each on 16 vCPUs (AMD EPYC).", "r²SCAN optical spectrum in VASP, 4 runs (99 to 104 atoms): 735 to 1,317 s each on 16 vCPUs (AMD EPYC, Intel Xeon).", "r²SCAN response to a field in VASP (again, by damped steps, as the Born charges had missed their sum rule), with no result: 10,067 s on 16 vCPUs (AMD EPYC)."]}